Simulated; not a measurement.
{"formula": "YbPdSb", "space_group": "F-43m", "property": "orbital make-up of the electronic states", "method": {"name": "r²SCAN, with Löwdin's projections of the states", "program": "our DFT code", "known_error": "In our tests on 61 crystals, our DFT code and VASP agreed within 0.05 eV on a centre and 1 point on a share nine times in ten, but another choice of orbitals often changes a share by 10 to 60% of itself, and typically moves a centre by 0.1 eV, or by 0.3 for an early metal's d and 0.7 for a metal's p."}, "notes": ["Our DFT code projects the states on free atoms' orbitals, made orthogonal by Löwdin's method, and our own script averages over energy, so counts and shares are approximate.", "A shell's centre is the mean energy of the middle 80% of its filled states, over all its element's atoms, and its marks are the means around their 10% and 90% points. Its count includes its share of the bonds, so a formally empty shell has one too.", "Energies are from the Fermi level, and states are counted down to −12 eV, or −17 for Yb 5d, Sb 5s and Sb 5p. A shell may have gaps between its marks, so its centre is a mean and needn't be a level. Weight in a distant band can pull a mark far out, and the centre too.", "Densities of states are of both spins, and are converged to about 5%, except beside narrow peaks and in dips. Those at the Fermi level are averaged over about 0.1 eV, so beside a steep edge they take in its tail.", "The rest of the states lies in shells that aren't named, such as most elements' outer s, or in no orbital, as between the atoms. Most metals' empty p shells aren't projected on, so their neighbours' counts and shares take in part of that weight.", "The d shell of Yb is wide enough to take in part of the neighbours' states, so its weight in the filled states and at the Fermi level can be too high.", "These states are calculated without spin–orbit coupling, which would split Sb 5p and Yb 4f.", "The remaining notes are on the crystal's structure and ground state.", "A real form can lie above another if it is made at high pressure or temperature. DFT can also misrank two forms, as r²SCAN puts rutile above anatase, and hcp Co above bcc.", "r²SCAN binds trivalent Yb too weakly, by about 0.6 eV for each Yb atom beyond its usual error, and divalent YbCl₂ by 0.4, in our tests against measurement. It also puts Yb's filled 4f levels too high, which narrows the gap of a compound of divalent Yb or closes it.", "r²SCAN can give a metal moments that are too large, or that the real one lacks, and can choose the wrong order."], "caution": "The crystal's structure or ground state is in some doubt; see the notes after the results.", "structure": {"cell": {"a": 6.57}, "sites": [["Yb", "4a", 0, 0, 0], ["Pd", "4c", 0.25, 0.25, 0.25], ["Sb", "4b", 0.5, 0.5, 0.5]], "relaxed_in": "r²SCAN", "starting_structure": "a measured one from the Crystallography Open Database"}, "values": {"filled_shells": {"Yb 5d": {"electrons_per_atom": 1.9, "centre_eV": null, "lower_mark_eV": null, "upper_mark_eV": -0.4}, "Yb 4f": {"electrons_per_atom": 13.5, "centre_eV": -0.93, "lower_mark_eV": -1.4, "upper_mark_eV": -0.4}, "Pd 4d": {"electrons_per_atom": 9.3, "centre_eV": -2.97, "lower_mark_eV": -4.0, "upper_mark_eV": -1.4}, "Sb 5s": {"electrons_per_atom": 1.4, "centre_eV": -9.28, "lower_mark_eV": -9.8, "upper_mark_eV": -5.5}, "Sb 5p": {"electrons_per_atom": 3.5, "centre_eV": -2.43, "lower_mark_eV": -4.4, "upper_mark_eV": -0.4}}, "states_at_the_fermi_level_per_eV_per_atom": 2.14, "mean_states_per_eV_per_atom_in_ranges_from_the_fermi_level": {"−1.5 to 0 eV": 3.48, "−0.3 to 0 eV": 1.28, "0 to 0.3 eV": 0.82, "0 to 1.5 eV": 0.22}, "shares_at_the_fermi_level_percent": {"Yb 4f": 81, "Sb 5p": 7, "Yb 5d": 6, "Pd 4d": 4, "the rest": 1}, "states_at_the_fermi_level_per_eV_per_atom_of_its_element": {"Yb 5d": 0.38, "Yb 4f": 5.23, "Pd 4d": 0.27, "Sb 5s": 0.013, "Sb 5p": 0.47}}, "ground_state": {"method": "r²SCAN", "program": "our DFT code", "energy_above_hull_meV_per_atom": 29, "magnetic_order": "ferromagnetic"}, "notes_on_the_results": {"notes": ["Part of Yb 5d lies far down, among the s bands, which pull its lower mark down to −9.3 eV, and can pull its centre too, which comes out at −3.12 eV, so neither is given as a value.", "Within 1.5 eV of the Fermi level the density of states, per eV and atom and averaged over about 0.1 eV, is highest (11.38) at −1.05 eV. It stays above half of that from −1.18 to −0.93 eV. Within 1.5 eV of the Fermi level it is lowest (0.004) at +1.35 eV.", "The remaining notes are on the crystal's structure and ground state.", "Its volume ends 5% larger than in the measured structure from which it began, which is beyond the usual error.", "The crystal lies 29 meV per atom above another structure of this formula, one from the Materials Project in space group Pnma.", "Spin–orbit coupling takes the ground state's density of states at the Fermi level from 2.14 to 3.67 per eV per atom. So large a change may come from a sharp peak, and is then unreliable.", "Spin–orbit coupling takes the ground state's largest spin moment from 0.47 to 0.30 μB."]}, "run_times": {"this_property": ["Our DFT code, r²SCAN single point with density of states (3 atoms, 9×9×9 k-mesh, 17×17×17 k-mesh for the density of states, spin-polarised): 58 s on 4 vCPUs (AMD EPYC)."]}}